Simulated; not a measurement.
{"formula": "Na2SnS2F2", "space_group": "C2/m", "property": "effective masses", "method": {"name": "r²SCAN without spin–orbit coupling or phonons, as the bare bands' conductivity masses, averaged over each edge's carriers at 300 K", "program": "The DFT code and BoltzTraP2 26.3.1", "known_error": "In our tests against HSE06 with spin–orbit coupling, r²SCAN's mean masses were 8% off for the electrons of 12 semiconductors and 13% off for the holes of nine, which were mostly too light."}, "notes": ["A carrier's mass is the harmonic mean over directions.", "The distance to the next band is the least at one k-point, among the states within 0.1 eV of the edge.", "Coordinates of k are in the reciprocal axes of the conventional cell.", "The remaining notes are on the crystal's structure and ground state.", "The gap in r²SCAN is typically 20 to 30% too narrow, by our tests."], "structure": {"cell": {"a": 12.435, "b": 3.602, "c": 6.744, "beta": 121.65}, "sites": [["Na", "4i", 0.1991, 0, 0.6622], ["Sn", "2a", 0, 0, 0], ["S", "4i", 0.4306, 0, 0.1662], ["F", "4i", 0.1812, 0, 0.3054]], "relaxed_in": "r²SCAN", "starting_structure": "a calculated one from the Alexandria database"}, "values": {"electron_mass_mₑ": 0.98, "electron_masses_by_direction_mₑ": {"along b": 0.47, "along c": 1.1, "normal to the bc plane": 25}, "electron_density_of_states_mass_mₑ": 2.5, "effective_density_of_conduction_states_at_300_K_per_cm3": 9.8e+19, "conduction_bottom_at": "zone-boundary point k = (0.5, 0.5, 0)", "distance_to_the_next_conduction_band_eV": 3.28, "hole_mass_mₑ": 0.7, "hole_masses_by_direction_mₑ": {"along b": 0.25, "at 10° from [10−1]": 4.8, "at 28° from [101]": 14}, "hole_density_of_states_mass_mₑ": 2.2, "effective_density_of_valence_states_at_300_K_per_cm3": 8.2e+19, "valence_top_at": "zone-boundary point k = (1, 0, 0)", "distance_to_the_next_valence_band_eV": 0.18}, "ground_state": {"method": "r²SCAN", "program": "dft", "energy_above_hull_meV_per_atom": 23, "magnetic_order": "none"}, "run_times": {"this_property": ["r²SCAN single point with band energies (7 atoms, 80 k-points, bands at 112 k-points): 12 s on 4 vCPUs (Intel Xeon).", "r²SCAN single point with band energies, 4 runs (7 atoms, 80 k-points): from 6 s to 8 s (both of those: bands at 320 k-points) on 16 vCPUs (Intel Xeon), summing to 29 s.", "BoltzTraP2, band interpolation and Boltzmann transport (7 atoms, 3 bands, 620 irreducible k-points): 11 s on 4 vCPUs (Intel Xeon).", "Together these used 9.3 vCPU-minutes."]}}